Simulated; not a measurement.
{"formula": "MgSb2O6", "space_group": "P4_2/mnm", "property": "Mössbauer parameters", "of": {"nucleus": "121Sb"}, "method": {"name": "r²SCAN", "program": "dft", "known_error": "In our tests its isomer shifts missed 16 measured ones by 0.5 mm/s on average, and its quadrupole couplings missed 83 measured ones of various elements, three of them Sb's, by 10% in the median."}, "notes": ["The parameters are for atoms at rest. The coupling is eQVzz, for a tabulated quadrupole moment Q of −543 mb (Stone, IAEA, INDC(NDS)-0833, 2021).", "The isomer shift is against InSb, from the density at the nucleus by a straight line that is fitted to measured shifts. In our tests that line put InSb itself at +0.47 mm/s, and not at zero. How well it ranks similar crystals hasn't been tested.", "Spin–orbit coupling is left out, which can move the gradients at and beside Sb. In our tests it moved some heavy elements' by next to nothing, and Bi's in Bi₂Se₃ by over half.", "The remaining notes are on the crystal's structure and ground state.", "The gap in r²SCAN is typically 20 to 30% too narrow, by our tests."], "values": {"sites": {"Sb": {"isomer_shift_mm_per_s": 8.45, "quadrupole_coupling_mm_per_s": 1.92, "Vzz_1e21_V_per_m2": -4.38, "asymmetry": 0.19, "Vzz_axis": "along c"}}}, "structure": {"cell": {"a": 4.668, "c": 9.264}, "sites": [["Mg", "2a", 0, 0, 0], ["Sb", "4e", 0, 0, 0.3323], ["O", "4f", 0.3101, 0.3101, 0], ["O", "8j", 0.3016, 0.3016, 0.328]], "relaxed_in": "r²SCAN", "starting_structure": "a measured one from the Crystallography Open Database"}, "ground_state": {"method": "r²SCAN", "program": "dft", "energy_above_hull_meV_per_atom": 0, "magnetic_order": "none"}, "notes_on_the_results": {"notes": ["By Löwdin's projections, Sb's valence shell holds 0.98 s and 1.75 p electrons, of which the p orbital along the axis of Vzz holds 0.58 electrons, and the two across it 0.58 each on average. These counts move charge from anions to cations, so they compare only between sites with like neighbours, and to about 0.03 electron. So small an imbalance says little about the gradient. In a few test crystals an s electron was worth about −19 mm/s of shift, and a p electron +1."]}, "run_times": {"this_property": ["r²SCAN single point with electric field gradients (18 atoms, 192 k-points): 7 s on 4 vCPUs (AMD EPYC).", "r²SCAN single point (18 atoms, 192 k-points): 9 s on 4 vCPUs (AMD EPYC).", "Together these used 64 vCPU-seconds."]}}